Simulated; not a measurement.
{"formula": "BaCu2GaAl2", "space_group": "Cmcm", "property": "relaxed structure and formation energy", "method": {"name": "r²SCAN", "program": "dft", "known_error": "On alloys and other crystals with few anions or none in our tests, it missed measured formation enthalpies by 0.05 eV per atom and volumes by 1.5% on average. Its competing phases and elements may have used any of our builds. Put on one zero, their energies agreed within 0.13 meV per atom in nine of ten, but about one magnetic run in fifty ended in another state."}, "notes": ["A learned potential took the relaxation's first steps, and DFT finished it. No distortion of lower symmetry was looked for, except any that an order of spins or orbitals brings, so the crystal may be unstable against one.", "The hull is built from a list of measured and predicted phases of these elements, in the same method. Most of those were relaxed by a learned potential and then loosely by DFT, which in a few left the potential's cell as it was.", "In our tests the cohesive energies of 22 transition metals missed by 0.4 eV per atom on average, and a compound carries its elements' errors in proportion.", "The states at the Fermi level are averaged over about 0.1 eV.", "The formation energy is relative to bcc Ba, fcc Cu, α-Ga and fcc Al.", "Our list of phases has no other structure of this formula, so none was compared."], "structure": {"cell": {"a": 10.864, "b": 8.089, "c": 5.175}, "sites": [["Ba", "4c", 0, 0.1529, 0.25], ["Cu", "8e", 0.3004, 0, 0], ["Ga", "4c", 0, 0.5799, 0.25], ["Al", "8g", 0.2018, 0.7701, 0.25]], "relaxed_in": "r²SCAN", "before_relaxation": {"source": "a calculated one from the Open Quantum Materials Database", "space_group": "Cmcm", "cell": {"a": 10.886, "b": 8.22, "c": 5.19}, "sites": [["Ba", "4c", 0, 0.156, 0.25], ["Cu", "8e", 0.2971, 0, 0], ["Ga", "4c", 0, 0.5771, 0.25], ["Al", "8g", 0.2013, 0.7692, 0.25]]}}, "values": {"formation_energy_eV_per_atom": -0.337, "energy_above_hull_meV_per_atom": 33, "cohesive_energy_eV_per_atom": 3.65, "band_gap_eV": 0.0, "states_at_fermi_level_per_eV_per_atom": 0.21, "unenhanced_sommerfeld_coefficient_mJ_per_K2_per_mol_of_atoms": 0.5, "density_g_per_cm3": 5.67, "volume_Å3_per_atom": 18.95, "magnetic_order": "none", "dimensions_of_bonding": 3, "is_polar": false, "nearest_neighbours_Å": {"Cu–Al": 2.51, "Cu–Ga": 2.61, "Ba–Ga": 3.37}, "neighbours": {"Ba": "3 Ga (2 at 3.37 and 1 at 3.45 Å), 8 Al (2 at 3.37, 4 at 3.45 and 2 at 3.79 Å), 2 Ba at 3.58 Å and 8 Cu (4 at 3.72 and 4 at 3.78 Å)", "Cu": "4 Al (2 at 2.51 and 2 at 2.54 Å), 2 Cu at 2.59 Å, 2 Ga at 2.61 Å and 4 Ba (2 at 3.72 and 2 at 3.78 Å)", "Ga": "4 Cu at 2.61 Å, 2 Al at 2.68 Å, 2 Ga at 2.89 Å and 3 Ba (2 at 3.37 and 1 at 3.45 Å)", "Al": "4 Cu (2 at 2.51 and 2 at 2.54 Å), 1 Ga at 2.68 Å, 2 Al at 2.81 Å and 4 Ba (1 at 3.37, 2 at 3.45 and 1 at 3.79 Å)"}, "lowest_mixture_of_other_formulas": [{"formula": "BaCu2Al3", "space_group": "Cmcm", "share_of_atoms": 0.5, "formation_energy_eV_per_atom": -0.336, "structure_is_from": "OQMD"}, {"formula": "BaGa2", "space_group": "P6/mmm", "share_of_atoms": 0.25, "formation_energy_eV_per_atom": -0.577, "structure_is_from": "the Materials Project"}, {"formula": "Cu9Al4", "space_group": "P-43m", "share_of_atoms": 0.217, "formation_energy_eV_per_atom": -0.23, "structure_is_from": "the Materials Project"}, {"formula": "CuAl", "space_group": "C2/m", "share_of_atoms": 0.033, "formation_energy_eV_per_atom": -0.238, "structure_is_from": "the Materials Project"}], "energy_above_that_mixture_meV_per_atom": 33}, "notes_on_the_results": {"notes": ["No lower state came from starting with parallel spins.", "Its electrons could fill whole bands, but these overlap the next by at least 1.01 eV."]}, "run_times": {"relaxation_and_ground_state": ["The learned potential PET-MAD, first guess at the structure, which DFT may not use (12 atoms): 11 s on 4 vCPUs (Intel Xeon).", "r²SCAN single point, 5 runs (12 atoms): from 15 s (180 k-points, light settings) to 26 s (360 k-points) on 4 vCPUs (AMD EPYC), summing to 1.8 min.", "r²SCAN relaxation, 2 runs (12 atoms): 14 s (192 k-points, 6 steps) and 14 s (360 k-points, 4 steps) on 16 vCPUs (AMD EPYC).", "r²SCAN single point with band energies (12 atoms, 192 k-points, bands at 180 k-points): 19 s on 16 vCPUs (AMD EPYC).", "Together these used 20 vCPU-minutes."]}}